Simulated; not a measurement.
{"material": "NbO on 6H-SiC(0001)", "family": "contacts to silicon carbide", "design": {"semiconductor": "6H-SiC", "face": "(0001)", "contact": "NbO"}, "name": "NbO on 6H-SiC(0001)", "semiconductor": "6H-SiC", "semiconductor_face": "(0001)", "contact": "NbO", "contact_structure": "relaxed from COD 1010410", "contact_space_group": "Pm-3m", "spin": "none, so any magnetic order is left out", "terminating_element": null, "segregated_element": null, "method": "Periodic cells of alternating semiconductor and contact, each with two interfaces and its own orientation of the contact, which takes the strain. The learned potential PET-MAD chose each cell's endings and arrangement. Our DFT code then relaxed all but the semiconductor's middle in r²SCAN (PAW, 480 eV). A barrier joins r²SCAN's Fermi level to the bulk's HSE06 band edges through the electrostatic potential in that middle, with spin–orbit coupling in the valence edge. It is the named face's, and the interface energy is the mean of that face's and the opposite one's. The interface energy is against the bulk semiconductor and the strained contact, whose strain energy is the learned potential's, at the chemical potentials given, which are in the middle of any range that is left free, and against the pure element for any added atoms. That with no reservoir has each cell at the potentials that favour it least, of those that the two crystals allow. A relaxation has settled once its forces are under 0.12 eV/Å and the next step promises under 0.03 eV, or once they are under 0.35 eV/Å and two steps have gained under 0.03 eV.", "check_against_measurements": {"summary": "This method failed its comparison with measurements on such contacts. Against 8 published barriers of cleanly laid or reacted contacts on bare 6H-SiC, it was 0.39 eV off (root mean square), and 0.18 eV too high on average. Seven more, on oxygen-covered 3C-SiC, were 0.71 eV too low. Over all 15, the difference between two contacts was 0.51 eV off, which is worse than the 0.41 eV of predicting none, and had the right sign in only 12 of 23 pairs that differ by 0.2 eV or more. Most compounds, and interface energies, are unchecked. The calculated gaps are 0.11 to 0.14 eV under the measured ones in Hara's thesis (Kyoto University). So these values are this method's, and aren't known to be a real contact's.", "properties": {}}, "notes": ["on this polar face the barrier is rough, as the potential's slope in the semiconductor's middle is followed in a straight line to the face", "every interface is clean and at 0 K; the search lets the outer 3 to 4 Å of each crystal mix, which for a reactive metal can take up most or all of the contact, as that may be only 11 Å thick", "the search is short and can miss the lowest arrangement, and the barriers have no image lowering or band bending", "the k-mesh is shifted to leave out the zone's centre, so states at a band's very edge aren't sampled; a negative barrier means that the Fermi level lies in the band, and its size is rough", "VASP supplied the band edges' small steps from the k-mesh to the true extrema, and the spin–orbit shift", "the search could add or remove outer atoms, so the element that meets the contact needn't be the one that usually ends this face"], "caution": "Some of these results are doubtful; see the notes after them.", "electron_barrier_eV": 0.75, "hole_barrier_eV": 2.16, "hse06_band_gap_eV": 2.91, "interface_energy_J_per_m2": -0.69, "interface_energy_with_no_reservoir_J_per_m2": 2.11, "values_are": "means over the cells", "cells_without_a_result": 0, "barrier_standard_error_eV": 0.27, "barrier_standard_error_is": "from the 0.27 eV by which such a contact's cells usually scatter", "chemical_potentials_against_the_elements_eV": {"Si": -0.36, "C": -0.36, "Nb": -2.22, "O": -2.22}, "cells": [{"contact_face": "(111)", "contact_strains_percent": [3.2, 3.2], "area_angstrom2": 32.8, "formula": "C33Nb13O18Si34", "electron_barrier_eV": 0.75, "hole_barrier_eV": 2.16, "interface_energy_J_per_m2": -0.69, "rough_electron_barrier_at_the_opposite_face_eV": 2.51, "k_mesh": [6, 6, 1], "largest_force_eV_per_angstrom": 0.195, "relaxation_settled": true, "thickest_mixed_layer_angstrom": 0.2, "contact_atoms": 31, "contact_atoms_over_3.6_angstrom_from_the_semiconductors": 18, "structure_from_the_learned_potential": {"lattice_angstrom": [[6.153, 0.0, 0.0], [-3.077, 5.329, 0.0], [1.539, -0.372, 33.933]], "species": ["O", "O", "O", "Nb", "O", "O", "O", "Si", "Si", "C", "C", "C", "C", "Si", "Si", "Si", "Si", "C", "C", "C", "C", "Si", "Si", "Si", "Si", "C", "C", "C", "C", "Si", "Si", "Si", "Si", "C", "C", "C", "C", "Si", "Si", "Si", "Si", "C", "C", "C", "C", "Si", "Si", "Si", "Si", "C", "C", "C", "C", "Si", "Si", "Si", "Si", "C", "C", "C", "C", "Si", "Si", "Si", "Si", "C", "C", "C", "C", "Si", "Si", "Si", "Si", "O", "O", "O", "C", "Nb", "Nb", "Nb", "O", "O", "O", "Nb", "Nb", "Nb", "O", "O", "O", "Nb", "Nb", "Nb", "O", "O", "O", "Nb", "Nb", "Nb"], "cartesian_positions_angstrom": [[3.169, 1.273, -12.446], [-0.099, 1.278, -12.445], [1.534, 3.838, -12.335], [4.612, 0.259, -11.294], [3.279, 4.858, -10.582], [-0.206, 4.854, -10.58], [-1.542, 2.615, -10.252], [-1.541, 4.242, -9.868], [4.612, 1.338, -9.077], [-1.541, 4.445, -7.943], [3.187, 1.748, -7.856], [-0.112, 1.75, -7.859], [1.537, 4.483, -7.807], [1.536, 2.669, -7.489], [0.007, 5.305, -7.244], [3.066, 5.308, -7.245], [-1.539, 2.737, -7.11], [0.012, -0.006, -5.331], [4.614, 2.688, -5.269], [3.061, -0.006, -5.331], [1.537, 2.647, -5.426], [1.537, 4.42, -4.761], [3.054, 1.776, -4.738], [-1.54, 4.461, -4.689], [0.02, 1.775, -4.738], [1.538, 4.441, -2.831], [3.077, 1.776, -2.831], [-1.538, 4.441, -2.831], [0.0, 1.776, -2.831], [0.0, 3.553, -2.204], [1.538, 0.888, -2.204], [3.077, 3.553, -2.204], [4.615, 0.888, -2.204], [0.0, 3.553, -0.317], [1.538, 0.888, -0.317], [3.077, 3.553, -0.317], [4.615, 0.888, -0.317], [0.0, 0.0, 0.314], [4.615, 2.664, 0.314], [3.077, 0.0, 0.314], [1.538, 2.664, 0.314], [0.0, 0.0, 2.206], [4.615, 2.664, 2.206], [3.077, 0.0, 2.206], [1.538, 2.664, 2.206], [0.0, 3.553, 2.831], [1.538, 0.888, 2.831], [3.077, 3.553, 2.831], [4.615, 0.888, 2.831], [0.0, 3.553, 4.729], [1.538, 0.888, 4.724], [3.076, 3.553, 4.724], [4.616, 0.888, 4.724], [1.54, 4.442, 5.347], [3.077, 1.776, 5.342], [-1.54, 4.442, 5.346], [-0.0, 1.774, 5.346], [3.076, 1.778, 7.235], [0.0, 1.774, 7.245], [-1.542, 4.444, 7.245], [1.542, 4.444, 7.246], [-1.54, 2.665, 7.857], [-0.0, 5.332, 7.858], [1.539, 2.665, 7.858], [-3.077, 5.33, 7.879], [-1.536, 2.668, 9.752], [1.537, 2.668, 9.753], [0.0, 5.329, 9.753], [-3.077, 5.331, 9.822], [3.078, 1.779, 10.393], [-1.522, 4.434, 10.374], [1.523, 4.434, 10.375], [0.001, 1.797, 10.373], [-1.416, 4.377, 12.046], [1.418, 4.375, 12.047], [0.002, 1.922, 12.045], [3.077, 1.781, 12.204], [0.0, 5.269, 13.331], [-1.48, 2.7, 13.329], [1.484, 2.701, 13.329], [4.624, 0.885, 14.491], [1.525, 0.883, 14.489], [3.076, 3.574, 14.488], [-1.452, 4.393, 15.61], [1.449, 4.394, 15.607], [0.001, 1.881, 15.608], [1.537, 2.669, 16.871], [-1.545, 2.668, 16.867], [3.075, 0.006, 16.869], [4.524, 0.944, 18.145], [1.63, 0.945, 18.144], [3.077, 3.462, 18.146], [-1.527, 4.44, 19.273], [1.515, 4.438, 19.271], [-0.003, 1.829, 19.225], [1.672, 2.583, 20.412], [-1.679, 2.582, 20.414], [-0.003, 5.496, 20.445]]}, "structure_relaxed_in_r2scan": {"lattice_angstrom": [[6.153, 0.0, 0.0], [-3.077, 5.329, 0.0], [1.54, -0.346, 33.876]], "species": ["O", "O", "O", "Nb", "O", "O", "O", "Si", "Si", "C", "C", "C", "C", "Si", "Si", "Si", "Si", "C", "C", "C", "C", "Si", "Si", "Si", "Si", "C", "C", "C", "C", "Si", "Si", "Si", "Si", "C", "C", "C", "C", "Si", "Si", "Si", "Si", "C", "C", "C", "C", "Si", "Si", "Si", "Si", "C", "C", "C", "C", "Si", "Si", "Si", "Si", "C", "C", "C", "C", "Si", "Si", "Si", "Si", "C", "C", "C", "C", "Si", "Si", "Si", "Si", "O", "O", "O", "C", "Nb", "Nb", "Nb", "O", "O", "O", "Nb", "Nb", "Nb", "O", "O", "O", "Nb", "Nb", "Nb", "O", "O", "O", "Nb", "Nb", "Nb"], "cartesian_positions_angstrom": [[3.172, 1.244, -12.481], [-0.09, 1.246, -12.479], [1.542, 3.793, -12.365], [4.614, 0.219, -11.298], [3.272, 4.848, -10.577], [-0.195, 4.846, -10.579], [-1.538, 2.575, -10.258], [-1.539, 4.225, -9.854], [4.615, 1.341, -9.046], [-1.538, 4.44, -7.947], [3.179, 1.753, -7.864], [-0.102, 1.754, -7.864], [1.539, 4.489, -7.82], [1.539, 2.668, -7.463], [0.003, 5.314, -7.241], [3.075, 5.314, -7.241], [-1.538, 2.734, -7.106], [0.014, -0.01, -5.336], [4.615, 2.687, -5.274], [3.062, -0.009, -5.335], [1.538, 2.653, -5.43], [1.538, 4.423, -4.756], [3.057, 1.775, -4.738], [-1.538, 4.456, -4.69], [0.02, 1.774, -4.738], [1.538, 4.441, -2.831], [3.077, 1.776, -2.831], [-1.538, 4.441, -2.831], [0.0, 1.776, -2.831], [0.0, 3.553, -2.204], [1.538, 0.888, -2.204], [3.077, 3.553, -2.204], [4.615, 0.888, -2.204], [0.0, 3.553, -0.317], [1.538, 0.888, -0.317], [3.077, 3.553, -0.317], [4.615, 0.888, -0.317], [0.0, 0.0, 0.314], [4.615, 2.664, 0.314], [3.077, 0.0, 0.314], [1.538, 2.664, 0.314], [0.0, 0.0, 2.206], [4.615, 2.664, 2.206], [3.077, 0.0, 2.206], [1.538, 2.664, 2.206], [0.0, 3.553, 2.831], [1.538, 0.888, 2.831], [3.077, 3.553, 2.831], [4.615, 0.888, 2.831], [-0.0, 3.552, 4.734], [1.542, 0.89, 4.726], [3.077, 3.548, 4.726], [4.611, 0.89, 4.726], [1.543, 4.443, 5.342], [3.077, 1.776, 5.352], [-1.543, 4.443, 5.343], [0.0, 1.771, 5.343], [3.077, 1.776, 7.247], [-0.0, 1.774, 7.241], [-1.54, 4.442, 7.241], [1.54, 4.442, 7.24], [-1.536, 2.666, 7.864], [0.0, 5.326, 7.865], [1.536, 2.666, 7.864], [-3.077, 5.329, 7.872], [-1.535, 2.666, 9.756], [1.535, 2.666, 9.756], [-0.0, 5.325, 9.757], [-3.077, 5.329, 9.817], [3.077, 1.776, 10.392], [-1.525, 4.433, 10.368], [1.524, 4.433, 10.368], [-0.0, 1.792, 10.368], [-1.409, 4.366, 12.047], [1.409, 4.366, 12.048], [-0.0, 1.926, 12.048], [3.078, 1.776, 12.199], [-0.001, 5.275, 13.319], [-1.492, 2.693, 13.318], [1.494, 2.69, 13.318], [4.641, 0.873, 14.485], [1.513, 0.872, 14.483], [3.078, 3.584, 14.481], [-1.463, 4.397, 15.606], [1.462, 4.393, 15.599], [0.002, 1.865, 15.598], [1.55, 2.66, 16.842], [-1.544, 2.66, 16.843], [3.08, 0.002, 16.846], [4.531, 0.931, 18.096], [1.63, 0.931, 18.099], [3.083, 3.458, 18.097], [-1.54, 4.448, 19.194], [1.55, 4.447, 19.194], [0.005, 1.778, 19.152], [1.604, 2.616, 20.389], [-1.594, 2.617, 20.386], [0.004, 5.426, 20.423]]}}], "notes_on_the_results": {"notes": ["a negative interface energy may mean that the two crystals gain by reacting, or may come from where a free chemical potential was put in its range. The barrier is that of the arrangements found, and another search could give a different one", "the search could add or remove atoms at the chemical potentials given, as if from a reservoir, and the interface energy includes what that gained; had the two crystals been their only source, with pure elements left over, the same cells would give 2.11 J/m², or less if those elements reacted in turn"]}, "run_times": ["structure search with the learned potential PET-MAD (98 atoms): 397 s on 16 vCPUs (Intel Xeon).", "r²SCAN relaxation in our DFT code (98 atoms): 299 s on 16 vCPUs (AMD EPYC).", "r²SCAN single point in our DFT code (98 atoms): 184 s on 16 vCPUs (AMD EPYC)."]}